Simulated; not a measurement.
{"formula": "Zr5Ti7O24", "space_group": "Pc", "property": "point defect", "of": {"defect": "F on O's site", "site": ["O", "2a", 0.2847, 0.1814, 0.065]}, "method": {"name": "HSE06 supercell at one k-point, with the atoms held where r²SCAN left them after a search in PBEsol, and corrected for its size", "program": "VASP 6.6.1, with our DFT code for the band gap and the permittivities, and pydefect 0.10.1 for the correction", "known_error": "Twenty donors' levels were 0.13 eV from measured ones on average, but the eight deeper than 0.1 eV were 0.3 off and the worst 1.2."}, "notes": ["Only the nearest neighbours are listed, so longer bonds may be left out.", "In such a compound of Ti, HSE06's gap may be too wide as well as too narrow, and the levels' depths err with it.", "The remaining notes are on the crystal's structure and ground state.", "In a wide-gap oxide of Ti, V, Nb, Ta, Mo or W, the gap in r²SCAN is typically 0 to 15% below the measured edge of absorption, by our tests."], "caution": "Some of these results are doubtful; see the notes after them.", "values": {"host_band_gap_eV": 4.84, "stable_charges": null, "transition_levels": [{"charges": "+1/0", "above_valence_band_eV": null, "below_conduction_band_eV": null}]}, "structure": {"cell": {"a": 5.352, "b": 14.392, "c": 11.375, "beta": 118.16}, "sites": [["Zr", "2a", 0, 0.0793, 0], ["Zr", "2a", -0.0001, 0.2516, 0.466], ["Zr", "2a", 0.2874, 0.2568, 0.2207], ["Zr", "2a", 0.4994, 0.2549, 0.9707], ["Zr", "2a", 0.7786, 0.251, 0.7159], ["Ti", "2a", 0.2982, 0.4179, 0.6835], ["Ti", "2a", 0.3534, 0.0835, 0.7489], ["Ti", "2a", 0.4155, 0.4204, 0.4347], ["Ti", "2a", 0.4724, 0.0847, 0.4928], ["Ti", "2a", 0.8022, 0.4223, 0.1843], ["Ti", "2a", 0.8403, 0.0845, 0.2418], ["Ti", "2a", 0.9175, 0.419, 0.9337], ["O", "2a", 0.0141, 0.3302, 0.6259], ["O", "2a", 0.0565, 0.34, 0.328], ["O", "2a", 0.072, 0.0065, 0.1698], ["O", "2a", 0.0834, 0.3317, 0.8738], ["O", "2a", 0.0777, 0.0225, 0.4038], ["O", "2a", 0.1894, 0.4887, 0.5177], ["O", "2a", 0.1939, 0.1678, 0.8156], ["O", "2a", 0.198, 0.4902, 0.2686], ["O", "2a", 0.2263, 0.1692, 0.3536], ["O", "2a", 0.2847, 0.1814, 0.065], ["O", "2a", 0.3235, 0.1621, 0.6029], ["O", "2a", 0.4477, 0.3372, 0.5779], ["O", "2a", 0.5115, 0.3382, 0.1253], ["O", "2a", 0.5539, 0.3383, 0.8287], ["O", "2a", 0.5504, 0.0024, 0.6509], ["O", "2a", 0.5774, 0.0079, 0.909], ["O", "2a", 0.5922, 0.3347, 0.3775], ["O", "2a", 0.6928, 0.4904, 0.0182], ["O", "2a", 0.6956, 0.4869, 0.7674], ["O", "2a", 0.6945, 0.1738, 0.3105], ["O", "2a", 0.7139, 0.1636, 0.8478], ["O", "2a", 0.7669, 0.1699, 0.5606], ["O", "2a", 0.8276, 0.1657, 0.1039], ["O", "2a", 0.9457, 0.339, 0.0776]], "relaxed_in": "r²SCAN", "starting_structure": "a calculated one from the Materials Project"}, "ground_state": {"method": "r²SCAN", "program": "our DFT code", "energy_above_hull_meV_per_atom": 13, "magnetic_order": "none"}, "notes_on_the_results": {"notes": ["Charges from +1 to −1 were calculated, in a supercell of 144 atoms whose images lie 10.7 Å apart. There, at one mean-value k-point, away from Γ, VASP relaxed twelve defect structures with PBEsol, and then, with r²SCAN, the best at each charge that the defect held. A relaxation stops, often at its first step in the second functional, once it is predicted to gain under 4 meV more in the first or 8 meV in the second, and that gain is counted. One that runs out of steps may have up to 50 meV left. The size correction (after Kumagai and Oba) uses a static permittivity of 22 to 65 by axis. Of three sites it is on the one that is lowest at a charge of +1, by 0.16 and 0.25 eV in PBEsol. Its other charges were started only there, and on another site its levels may differ. Of the 24 sites that O has, only three were calculated.", "VASP then ran HSE06 on two of the defect's structures and on the perfect cell, with the atoms held. Those are the states that were stable in r²SCAN or might become so, and the hybrid hasn't tested any other charge. The valence-band top is the perfect cell's highest level, moved by r²SCAN's step from its k-point to the true top, and the gap of 4.8 eV is HSE06's by our DFT code.", "The study in r²SCAN has these doubts. An electron traps itself beside it by 0.55 eV, and in the perfect crystal by 0.54 eV, so the defect hardly binds it, and the energy and levels at a charge of 0 aren't counted. The hybrid ran only on its structures, so a level beside a charge of 0 isn't settled here either.", "As the Fermi level rises through the gap, the defect's charge seems to go from +1 to 0. (+1/0) isn't settled, and came out 4.15 eV above the valence-band top and 0.69 eV below the conduction-band bottom. No negative state was found to be stable in the gap (but no starting structure put a second electron into the first one's distortion).", "Counting from the valence-band top, the study from r²SCAN's energies, in the same gap, has (+1/0) at 4.29 eV. That study's energy at a charge of 0 isn't plain r²SCAN's, whose self-interaction tends to spread a carrier. The trapped electron's energy is taken from its orbital, as calculated in the same structure without that carrier. Not all of that study's levels are settled.", "At a charge of +1, it has 3 Zr at 2.10 to 2.35 Å and 1 O at 2.48 Å, where O had 3 Zr at 1.99 to 2.18 Å and 1 O at 2.50 Å. At a charge of 0, with one unpaired electron and 85% of the atoms' spin on one Ti, it has 3 Zr at 2.09 to 2.33 Å and 1 O at 2.48 Å, where O had 3 Zr at 1.99 to 2.18 Å and 1 O at 2.50 Å.", "With self-interaction taken out, the study in r²SCAN traps an electron 0.54 eV from the conduction-band bottom, at a charge of 0. Methods can differ by half an eV or more on such a carrier, even on one structure.", "At a charge of −1 the extra electrons spread widely from each of the search's usual starting structures that settled in PBEsol, whose conduction band lies too low. So four distorted starting structures were relaxed again at a k-point where that band lies 0.05 eV higher. None gave a settled structure with those electrons localised in the gap. A DX centre isn't ruled out."]}, "run_times": {"this_property": ["Our DFT code, r²SCAN single point (72 atoms, 20 k-points): 83 s on 4 vCPUs (Intel Xeon 6975P-C).", "Our DFT code, HSE06 single point with band energies (72 atoms, 8 k-points, bands at 3 k-points): 11 min on 32 vCPUs (Intel Xeon).", "Our DFT code, r²SCAN single point with band energies (72 atoms, 24 k-points, bands at 4 k-points): 99 s on 4 vCPUs (AMD EPYC 9R45).", "Our DFT code, r²SCAN DFPT Γ-point phonons, permittivity and Born charges with their ground state (72 atoms, 20 k-points, further k-points of its own for the field's response): 17 min on 16 vCPUs (AMD EPYC).", "pydefect, finite-size charge corrections, 15 runs: 2 to 7 s each on 4 vCPUs, summing to 49 s.", "Its runs, timed or not, include those on the perfect crystal, and the semilocal search for the defect's structures."]}}